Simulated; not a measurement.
{"formula": "LaMn2O5", "space_group": "Pbam", "property": "electric field gradients and quadrupole couplings", "method": {"name": "r²SCAN+U (U = 1.7 eV on Mn)", "program": "dft", "known_error": "In our tests on 74 crystals, none a known magnet or with a U, 83 quadrupole couplings lay typically 10% from the measured ones, but small ones can be far off, and in four salts with nearly degenerate d orbitals Fe's Mössbauer splittings were mostly 1.6 to 3 times too large."}, "notes": ["The gradients are for atoms at rest. Vzz is the tensor's principal value of largest size. A coupling is the size of eQVzz/h, for the isotope's tabulated quadrupole moment Q (Stone, IAEA, INDC(NDS)-0833, 2021). A site's number counts its element's sites in the structure's order.", "The remaining notes are on the crystal's structure and ground state.", "In our tests on oxides, the gap in r²SCAN with a U missed measured ones by 0.5 eV on average, and was about as often too wide as too narrow.", "r²SCAN+U can choose the wrong magnetic order, or give one to a crystal that really has none."], "caution": "Some of these results are doubtful; see the notes after them.", "values": {"sites": {"La": {"Vzz_1e21_V_per_m2": 12.9, "asymmetry": 0.53, "isotope": "139La", "quadrupole_coupling_size_MHz": 64.1, "highest_NQR_line_MHz": 13.3}, "Mn1": {"Vzz_1e21_V_per_m2": -1.09, "asymmetry": 0.98, "isotope": "55Mn", "quadrupole_coupling_size_MHz": 8.71, "highest_NQR_line_MHz": 2.31}, "Mn2": {"Vzz_1e21_V_per_m2": 1.22, "asymmetry": 0.81, "Vzz_axis": "at 80° to its shortest bond (to O)", "isotope": "55Mn", "quadrupole_coupling_size_MHz": 9.72, "highest_NQR_line_MHz": 2.65}, "O1": {"Vzz_1e21_V_per_m2": -3.73, "asymmetry": 0.48, "isotope": "17O", "quadrupole_coupling_size_MHz": 2.31, "highest_NQR_line_MHz": 0.666}, "O2": {"Vzz_1e21_V_per_m2": -5.93, "asymmetry": 0.81, "isotope": "17O", "quadrupole_coupling_size_MHz": 3.67, "highest_NQR_line_MHz": 1.0}, "O3": {"Vzz_1e21_V_per_m2": -10.9, "asymmetry": 0.06, "isotope": "17O", "quadrupole_coupling_size_MHz": 6.75, "highest_NQR_line_MHz": 2.02}, "O4": {"Vzz_1e21_V_per_m2": 6.83, "asymmetry": 0.49, "isotope": "17O", "quadrupole_coupling_size_MHz": 4.23, "highest_NQR_line_MHz": 1.22}}}, "structure": {"cell": {"a": 7.695, "b": 8.715, "c": 5.744}, "sites": [["La", "4g", 0.1462, 0.3268, 0], ["Mn", "4e", 0, 0, 0.2594], ["Mn", "4h", 0.0886, 0.6485, 0.5], ["O", "4f", 0, 0.5, 0.281], ["O", "4g", 0.1524, 0.0499, 0], ["O", "4h", 0.1507, 0.061, 0.5], ["O", "8i", 0.0942, 0.7946, 0.2524]], "relaxed_in": "r²SCAN+U (U = 1.7 eV on Mn)", "starting_structure": "a calculated one from the Materials Project"}, "ground_state": {"method": "r²SCAN+U", "program": "dft", "energy_above_hull_meV_per_atom": 0, "magnetic_order": "antiferromagnetic"}, "notes_on_the_results": {"notes": ["By Löwdin's projections, Mn1's d orbitals hold 4.97 electrons, and dxy + dx²−y² − (dxz + dyz)/2 − dz² is +0.02, with z along the axis of Vzz; Mn2's d orbitals hold 5.03 electrons, and dxy + dx²−y² − (dxz + dyz)/2 − dz² is −0.34, with z along the axis of Vzz. These counts move charge from anions to cations, so they compare only between sites with like neighbours, and to about 0.03 electron. A positive imbalance makes Vzz more positive, but uneven p orbitals, which aren't counted, often outweigh it.", "The gradients are those of the magnetic state, whose order, uneven filling of the orbitals or slight distortion can give a site a gradient or an asymmetry that the structure's symmetry forbids. Where it makes a site's atoms differ, the largest is given. Vzz runs from +1.12 to +1.22 at Mn2 and from −10.9 to −10.2 at O3. An NQR line leaves out the hyperfine field of that order, which would split it.", "Where the asymmetry is near 1, Vzz's sign and axis say little.", "The remaining notes are on the crystal's structure and ground state.", "The electrons with a U may settle in several states, and this is the lowest that a search found in this cell."]}, "run_times": {"this_property": ["r²SCAN+U single point with electric field gradients (64 atoms, 60 k-points, spin-polarised): 2.1 min on 16 vCPUs (AMD EPYC).", "r²SCAN+U single point (64 atoms, 60 k-points, spin-polarised): 2.9 min on 16 vCPUs (AMD EPYC).", "Together these used 81 vCPU-minutes."]}}